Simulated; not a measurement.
{"series": "The ions of Mo(CO)ₙ(NH3), in the gas", "what_changes": "the number of CO ligands, n", "about": "These values are gathered from the members' own records, and the series may have further members that aren't given here. A pair of members is compared in the methods that have both. The methods disagree on it if two put it in opposite orders, each by more than any stated margin, and it's otherwise too close to tell if one is within that margin. Signs are counted likewise. A percentage is null where the mean size is within the margin. Agreement between methods doesn't show that they're right.", "quantities": [{"quantity": "the vertical ionisation energy, in eV", "methods_and_checks": ["Single points in PySCF, in a triple-zeta basis with diffuse functions (quadruple zeta for CCSD(T)), on ωB97X-D3(BJ) structures, with a shared spin–orbit shift and, unless the value is vertical, zero-point energy. A member may never have been made. The check that follows covers only the members that are marked as within it. On 24 measured vertical ionisation energies of transition metals' compounds (d⁰ and d¹⁰ halides and oxides, metallocenes and two carbonyls), ωB97M-V is off by a mean of 0.22 eV (2.3%), which passes the limit of 5% that was set beforehand, as do its trends."], "agreement": {"margin": 0.05, "all methods": {"on_each_pair's_order": {"agree": 9, "disagree": 0, "too_close_to_tell": 1}}, "PBE0-D3(BJ) against ωB97M-V": {"on_each_pair's_order": {"agree": 10, "disagree": 0}, "mean_difference": 0.196, "mean_absolute_difference_as_percent_of_the_mean_size": 3.0}, "r²SCAN-D4 against ωB97M-V": {"on_each_pair's_order": {"agree": 9, "disagree": 0, "too_close_to_tell": 1}, "mean_difference": 0.262, "mean_absolute_difference_as_percent_of_the_mean_size": 4.1}, "B2GP-PLYP-D3(BJ) against ωB97M-V": {"on_each_pair's_order": {"agree": 10, "disagree": 0}, "mean_difference": 0.236, "mean_absolute_difference_as_percent_of_the_mean_size": 3.8}, "CCSD(T) against ωB97M-V": {"on_each_pair's_order": {"agree": 6, "disagree": 0}, "mean_difference": 0.2, "mean_absolute_difference_as_percent_of_the_mean_size": 3.2}}}, {"quantity": "the adiabatic ionisation energy, in eV", "methods_and_checks": ["Single points in PySCF, in a triple-zeta basis with diffuse functions (quadruple zeta for CCSD(T)), on ωB97X-D3(BJ) structures, with a shared spin–orbit shift and, unless the value is vertical, zero-point energy. A member may never have been made. Each ion has the lowest form that any start reached. Other isomers weren't searched for, and may lie lower. The check that follows covers only the members that are marked as within it. On 23 measured adiabatic ionisation energies of transition metals' compounds (small oxides, carbonyls, Cp compounds and three monofluorides), ωB97M-V is off by a mean of 0.22 eV (2.9%), which passes the limit of 5% that was set beforehand, as do its trends."], "agreement": {"margin": 0.05, "all methods": {"on_each_pair's_order": {"agree": 9, "disagree": 0, "too_close_to_tell": 1}}, "PBE0-D3(BJ) against ωB97M-V": {"on_each_pair's_order": {"agree": 9, "disagree": 0, "too_close_to_tell": 1}, "mean_difference": 0.278, "mean_absolute_difference_as_percent_of_the_mean_size": 4.6}, "r²SCAN-D4 against ωB97M-V": {"on_each_pair's_order": {"agree": 9, "disagree": 0, "too_close_to_tell": 1}, "mean_difference": 0.412, "mean_absolute_difference_as_percent_of_the_mean_size": 6.8}, "B2GP-PLYP-D3(BJ) against ωB97M-V": {"on_each_pair's_order": {"agree": 9, "disagree": 0, "too_close_to_tell": 1}, "mean_difference": 0.346, "mean_absolute_difference_as_percent_of_the_mean_size": 5.7}, "CCSD(T) against ωB97M-V": {"on_each_pair's_order": {"agree": 5, "disagree": 0, "too_close_to_tell": 1}, "mean_difference": 0.258, "mean_absolute_difference_as_percent_of_the_mean_size": 4.4}}}, {"quantity": "the adiabatic electron affinity, in eV"}, {"quantity": "the peak of the total cross section for ionisation by electrons, in Å²", "methods_and_checks": ["The binary-encounter-Bethe (BEB) model, on PySCF's Hartree–Fock orbitals with its threshold moved to DFT's ionisation energy, or on G₀W₀'s levels from ωB97X-D3(BJ). Both have core potentials beyond Ne. On 1 measured peak cross section of a transition metal's compound, BEB on Hartree–Fock's levels is off by 0.30 Å² (2.0%), but that is too few to judge."], "agreement": {"BEB on G₀W₀'s levels against BEB on Hartree–Fock's levels": {"on_each_pair's_order": {"agree": 10, "disagree": 0}, "mean_difference": 2.46, "mean_absolute_difference_as_percent_of_the_mean_size": 16.0}}}, {"quantity": "the mean static electronic polarisability, in Å³", "methods_and_checks": ["ωB97M-V without its VV10 term, in PySCF, with all electrons in x2c-TZVPPall and diffuse functions. The polarisability is the electronic part alone, from the dipole in small static fields. The check that follows covers only the members that are marked as within it. On 16 measured polarisabilities (of hydrides, halides, three metallocenes and OsO4), ωB97M-V is off by a mean of 0.31 Å³ (3.6%), which passes the limit of 6% that was set beforehand, as do its trends."]}]}